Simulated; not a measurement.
{"formula": "CaAlSiO4F", "space_group": "C2/c", "property": "point defect", "of": {"defect": "Li on Ca's site"}, "method": {"name": "r²SCAN supercell at one k-point, searched from several starting structures in PBEsol, corrected for its size, and set against HSE06's band edges", "program": "VASP 6.6.1, with our DFT code for the band edges and the permittivity, and pydefect 0.10.1 for the correction", "known_error": "Twenty-four acceptors' levels were 0.26 eV from measured ones on average, and mostly too deep; formation energies were 0.5 eV off for Schottky and Frenkel pairs, nearly all in halides, and a like calculation of neutral oxygen vacancies was 0.8 eV off."}, "notes": ["Charges from +1 to −1 were calculated, in a supercell of 80 atoms whose images lie 9.8 Å apart. There, at one mean-value k-point, away from Γ, VASP relaxed six defect structures with PBEsol, and then, with r²SCAN, the best at each charge that the defect held. A relaxation stops, often at its first step in the second functional, once it is predicted to gain under 4 meV more in the first or 8 meV in the second, and that gain is counted. One that runs out of steps may have up to 50 meV left. The size correction (after Kumagai and Oba) uses a static permittivity of 7.2 to 12.4 by axis.", "Only the nearest neighbours are listed, so longer bonds may be left out.", "The remaining notes are on the crystal's structure and ground state.", "The gap in r²SCAN is typically 20 to 30% too narrow, by our tests."], "caution": "Some of these results are doubtful; see the notes after them.", "values": {"stable_charges": null, "transition_levels": null, "formation_energy_with_fermi_level_at_valence_band_top_eV": null, "formation_energy_with_fermi_level_in_mid_gap_eV": null}, "structure": {"cell": {"a": 6.445, "b": 8.503, "c": 6.923, "beta": 114.81}, "sites": [["Ca", "4e", 0, 0.3356, 0.25], ["Al", "4a", 0, 0, 0], ["Si", "4e", 0, 0.6855, 0.25], ["O", "8f", 0.0981, 0.2054, 0.6113], ["O", "8f", 0.196, 0.4345, 0.9075], ["F", "4e", 0, 0.0676, 0.25]], "relaxed_in": "r²SCAN", "starting_structure": "a measured one from the Crystallography Open Database"}, "ground_state": {"method": "r²SCAN", "program": "our DFT code", "energy_above_hull_meV_per_atom": 0, "magnetic_order": "none"}, "notes_on_the_results": {"notes": ["The band edges are HSE06's, by our DFT code, 7.3 eV apart. Aligned by the mean electrostatic potential, HSE06's valence-band top lies 0.85 eV below r²SCAN's, and its conduction-band bottom 0.23 eV above r²SCAN's, whose gap is 6.18 eV with the supercell's settings. Unless it is said below, a deep level stays put while those edges move, so its depth changes by that edge's shift.", "The defect's levels aren't settled, since at a charge of +1 the whole cell rearranged. Started from the same rearrangement, the perfect supercell gains nothing that matters in PBEsol, so the rearrangement is the defect's own, and reaches too far for this cell.", "The study goes on without counting those runs of the defect, so none of the numbers below is settled. As the Fermi level rises through the gap, the defect's charge goes from 0 to −1. (0/−1) lies 1.98 eV above the valence-band top and 5.29 eV below the conduction-band bottom: its hole traps itself on a single O (one with 1 Al, 1 Li and 1 Si neighbours). That comes from the closed shell's own orbital, counted from the band edge, which avoids the self-interaction that spreads such a carrier. This level moves with that edge, so HSE06's shift is no part of its depth.", "At a charge of −1, it has 1 F at 2.23 Å and 6 O at 2.28 to 2.69 Å, where Ca had 1 F at 2.28 Å and 6 O at 2.33 to 2.56 Å. At a charge of 0 the defect has the trapped hole. 72% of its orbital is on one O, with 21% in all on two more O nearby. The first O's bond to Si, of 1.62 Å, lengthens by 0.07 Å, its bond to Al, of 1.84 Å, lengthens by 0.10 Å, and its bond to Li, of 2.28 Å, lengthens by 0.62 Å. The O moves 0.27 Å relative to those neighbours.", "Formation energy, not settled: −0.03 eV with the Fermi level in mid-gap (1.62 eV at the valence-band top and −3.67 eV at the conduction-band bottom), under the conditions of growth that favour the defect most, with chemical potentials, counted from the elements at 0 K, of −3.39 eV for Li and −6.41 eV for Ca, in equilibrium with O₂ gas at 1000 K and 1 bar, solid CaF₂ from the Materials Project, solid SiO₂ from the Materials Project, solid Al₂SiO₅ from the Materials Project and solid LiAlSiO₄ from the Materials Project. Where the energy is below zero, the defect would form until it had moved the Fermi level.", "At a charge of 0 the defect can capture an electron from the conduction-band bottom, which frees 5.29 eV. Its luminescence isn't settled, since its levels aren't, so these numbers are only for information. The atoms then move, by 2.8 amu^½ Å in mass-weighted distance, and give 1.52 eV to phonons, so the emission peaks at 3.77 eV. Of that relaxation, 0.48 eV is the correction for the cell's size, mostly for the ions' polarisation beyond it. The motion and its forces are only those within the cell. By the forces that set off that motion, the phonons' mean energy is 78 meV, and so the Huang–Rhys factor is 19. That makes the band 0.81 eV wide at half its height in the cold, and 0.85 eV at 300 K. The two states' parabolas cross 2.3 eV up, which is the classical barrier to capture without light. Any error in HSE06's gap passes into these energies.", "At a charge of +1 at least one starting structure didn't settle, or rearranged the whole cell, and is left out.", "These further numbers aren't settled. A state at a charge of +1 isn't counted, since the whole cell rearranged. If it is counted, then by r²SCAN's own states, at +1, 0 and −1, without the trapped one, the uncounted state at a charge of +1 misses being stable by 0.57 eV."]}, "run_times": {"this_property": ["Our DFT code, r²SCAN single point (16 atoms, 63 k-points): 8 s on 4 vCPUs (AMD EPYC).", "Our DFT code, HSE06 single point (16 atoms, 30 k-points): 19 s on 16 vCPUs (AMD EPYC).", "Our DFT code, r²SCAN single point with band energies (16 atoms, 135 k-points, bands at 4 k-points): 17 s on 4 vCPUs (AMD EPYC).", "Our DFT code, r²SCAN DFPT Γ-point phonons, permittivity and Born charges with their ground state (16 atoms, 63 k-points, further k-points of its own for the field's response): 32 s on 16 vCPUs (AMD EPYC).", "pydefect, finite-size charge corrections, 18 runs: 1 to 4 s each on 4 vCPUs, summing to 48 s.", "Its runs, timed or not, include those on the perfect crystal, and any on an element, but not those behind its hull of competing phases."]}}